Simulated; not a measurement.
{"formula": "ZnGeAsP", "space_group": "Cc", "property": "point defect", "of": {"defect": "C on P's site"}, "method": {"name": "r²SCAN supercell at one k-point, searched from several starting structures in PBEsol, corrected for its size, and set against HSE06's band edges", "program": "VASP 6.6.1, with our DFT code for the band edges and the permittivity, and pydefect 0.10.1 for the correction", "known_error": "Twenty-four acceptors' levels were 0.26 eV from measured ones on average, and mostly too deep; formation energies were 0.5 eV off for Schottky and Frenkel pairs, nearly all in halides, and a like calculation of neutral oxygen vacancies was 0.8 eV off."}, "notes": ["Charges from +1 to −1 were calculated, in a supercell of 48 atoms whose images lie 10.3 Å apart. There, at one mean-value k-point, away from Γ, VASP relaxed eleven defect structures with PBEsol, and then, with r²SCAN, the best at each charge that the defect held. A relaxation stops, often at its first step in the second functional, once it is predicted to gain under 4 meV more in the first or 8 meV in the second, and that gain is counted. One that runs out of steps may have up to 50 meV left. The size correction (after Kumagai and Oba) uses a static permittivity of 13.3 to 13.7 by axis.", "Only the nearest neighbours are listed, so longer bonds may be left out.", "The remaining notes are on the crystal's structure and ground state.", "The gap in r²SCAN is typically 20 to 30% too narrow, by our tests."], "caution": "Some of these results are doubtful; see the notes after them.", "structure": {"cell": {"a": 7.87, "b": 7.863, "c": 6.72, "beta": 125.5}, "sites": [["Zn", "4a", 0, 0.1345, 0], ["Ge", "4a", 0.0136, 0.3798, 0.5001], ["As", "4a", 0.1341, 0.1245, 0.7501], ["P", "4a", 0.1317, 0.3781, 0.2505]], "relaxed_in": "r²SCAN", "starting_structure": "a calculated one from the Open Quantum Materials Database"}, "values": {"host_band_gap_eV": 1.61, "stable_charges": [0, -1], "transition_levels": [{"charges": "0/-1", "above_valence_band_eV": 0.03, "below_conduction_band_eV": 1.58, "kind": "shallow acceptor"}], "formation_energy_with_fermi_level_at_valence_band_top_eV": {"0": 2.5, "-1": 2.52}, "formation_energy_with_fermi_level_in_mid_gap_eV": 1.72, "growth_for_these_energies": {"favours_the_defect": "most", "chemical_potentials_from_elements_at_0_K_eV": {"C": 0.0, "P": -0.52}, "in_equilibrium_with": ["elemental C", "elemental Ge", "solid ZnGeP₂ from the Materials Project", "solid Zn₃P₂ from the Materials Project"]}}, "ground_state": {"method": "r²SCAN", "program": "our DFT code", "energy_above_hull_meV_per_atom": 3, "magnetic_order": "none"}, "notes_on_the_results": {"notes": ["Aligned by the mean electrostatic potential, HSE06's valence-band top lies 0.23 eV below r²SCAN's, and its conduction-band bottom 0.21 eV above r²SCAN's, whose gap is 1.17 eV with the supercell's settings. Unless it is said below, a deep level stays put while those edges move, so its depth changes by that edge's shift.", "The level (0/−1) is shallow: no deeper state of its hole was found by a search that began in PBEsol, and a hydrogen-like model with a calculated band mass of 0.34 free-electron masses binds it by roughly 0.025 eV.", "At a charge of −1, it has 2 Ge at 1.98 Å and 2 Zn at 2.05 Å, where P had 2 Ge at 2.34 Å and 2 Zn at 2.36 Å.", "These energies put the crystal 3 meV per atom above its competing phases of other formulas, which is within the functional's error, so it is taken as level with them, which narrows the chemical potentials' range or fixes them.", "These numbers aren't settled, and are only for information. With the Fermi level at the valence-band top, the formation energy came out at 4.37 eV at a charge of +1."]}, "run_times": {"this_property": ["Our DFT code, r²SCAN single point (8 atoms, 60 k-points): 8 s on 4 vCPUs (AMD EPYC).", "Our DFT code, HSE06 single point with band energies (8 atoms, 100 k-points, bands at 3 k-points): 98 s on 16 vCPUs (AMD EPYC).", "Our DFT code, r²SCAN single point with band energies (8 atoms, 128 k-points, bands at 4 k-points): 13 s on 4 vCPUs (AMD EPYC).", "Our DFT code, r²SCAN DFPT Γ-point phonons, permittivity and Born charges with their ground state (8 atoms, 128 k-points, 432-point k-mesh for the density and further k-points of its own for the field's response): 1.7 min on 16 vCPUs (AMD EPYC).", "pydefect, finite-size charge corrections, 11 runs: 2 to 3 s each on 4 vCPUs (AMD EPYC), summing to 25 s.", "Its runs, timed or not, include those on the perfect crystal, and any on an element, but not those behind its hull of competing phases."]}}